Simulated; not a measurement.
{"formula": "AgMg2SnSe4", "space_group": "I-42m", "property": "magnetic ground state among collinear orders", "method": {"name": "r²SCAN+rVV10", "program": "dft", "known_error": "On metals with no moment on V to Ni or in an f shell in our tests, it told rightly whether a magnet has a net moment or is an antiferromagnet in 4 of 7, gave moments to 7 of 18 that have no magnetic order, and made weak magnets' moments several times too large. Its competing phases and elements may have used any of our builds. Put on one zero, their energies agreed within 0.13 meV per atom in nine of ten, but about one magnetic run in fifty ended in another state."}, "notes": ["The moments are spins alone, and a site's is that within a sphere whose radius is about 0.4 of its atom's shortest bond.", "The values with spin–orbit coupling rest on a further run, with no atom moved and the spins started along c. All the others leave it out.", "The polarisation is averaged over about 0.1 eV."], "caution": "Some of these results are doubtful; see the notes after them.", "values": {"magnetic_order": "ferromagnetic", "kind_of_order_is_decided_in_this_method": false, "net_moment_μB_per_formula_unit": 0.78, "magnetisation_T": 0.041, "site_moments_μB": {"Sn": 0.12, "Se": 0.1}, "spin_polarisation_at_fermi_level_percent": 14, "with_spin_orbit": {"net_spin_moment_μB_per_formula_unit": 0.87}, "without_it_on_the_same_k_points": {"net_spin_moment_μB_per_formula_unit": 0.88}, "list_of_orders": [{"order": "parallel spins", "energy_meV_per_magnetic_atom": 0}, {"order": "no moments", "energy_meV_per_magnetic_atom": 1.5}]}, "structure": {"cell": {"a": 6.078, "c": 12.046}, "sites": [["Ag", "2a", 0, 0, 0], ["Mg", "4d", 0, 0.5, 0.25], ["Sn", "2b", 0, 0, 0.5], ["Se", "8i", 0.2448, 0.2448, 0.1322]], "relaxed_in": "r²SCAN+rVV10", "starting_structure": "a calculated one from the Alexandria database"}, "ground_state": {"method": "r²SCAN+rVV10", "program": "dft", "energy_above_hull_meV_per_atom": 132}, "notes_on_the_results": {"notes": ["By their coarse meshes of k-points, the list's energies can be several meV off.", "The magnetic order is undecided, since the lowest states are too close to rank with confidence. One of them has no moments, and the values are for another. DFT often gives a metal weak moments that the real one lacks, so this one's may not be real.", "No state is clearly lower than this one, of those found from four collinear starts. The list's distances and energies, per Sn or Se atom, are from rougher runs with fewer k-points, on the structure relaxed from parallel spins. With the two compared states relaxed and with the full k-points, the best other state lies 2.3 meV per Sn or Se atom higher. One rougher run, whose opposed spins are slight within the atomic spheres, ended 0.2 meV per Sn or Se atom above parallel spins, and isn't counted among the other states.", "It isn't a half-metal: the majority spin has a gap of 1.10 eV, but the Fermi level lies 0.10 eV below it."]}}